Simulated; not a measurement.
{"formula": "Fe2Ga2S5", "space_group": "P6_3/mmc", "property": "a calculation that gave no result", "of": {"calculation": "small strains"}, "method": {"name": "small strains, for the crystal as relaxed in r²SCAN+rVV10", "program": "The DFT code for the ground state"}, "notes": ["The remaining notes are on the crystal's structure and ground state.", "Without a U, r²SCAN+rVV10 can turn an insulating sulfide or selenide with moments into a metal, as r²SCAN did GaV₄S₈ in our tests, though most such metals had no gap in HSE06 either.", "r²SCAN+rVV10 can give a metal moments that are too large, or that the real one lacks, and can choose the wrong order."], "caution": "The crystal's structure or ground state is in some doubt; see the notes after the results.", "structure": {"cell": {"a": 3.638, "c": 29.57}, "sites": [["Fe", "4e", 0, 0, 0.2063], ["Ga", "4f", "1/3", "2/3", 0.5881], ["S", "2c", "1/3", "2/3", 0.25], ["S", "4f", "1/3", "2/3", 0.0537], ["S", "4f", "1/3", "2/3", 0.6624]], "relaxed_in": "r²SCAN+rVV10", "starting_structure": "a calculated one from the Materials Project"}, "ground_state": {"method": "r²SCAN+rVV10", "program": "dft", "energy_above_hull_meV_per_atom": 41, "magnetic_order": "antiferromagnetic", "kind_of_order_is_decided_in_this_method": false}, "notes_on_the_results": {"notes": ["A strained cell's electrons did not reach self-consistency.", "The remaining notes are on the crystal's structure and ground state.", "The magnetic order is undecided, since the states that were compared may fill their orbitals differently.", "In its magnetic order, a distortion strains the crystal by up to 0.9% and shifts atoms by up to 0.10 Å, which is averaged out in the structure that is given."]}, "run_times": {"this_calculation": ["r²SCAN+rVV10 relaxation in a fixed cell for the elastic constants, 2 runs (36 atoms, 270 k-points, spin-polarised, 7 steps): 27 to 37 min each on 16 vCPUs (AMD EPYC).", "r²SCAN+rVV10 relaxation in a fixed cell for the elastic constants, with its SCF unconverged, 4 runs (36 atoms, 270 k-points, spin-polarised): from 14 min (1 step) to 24 min on 16 vCPUs (AMD EPYC), summing to 75 min.", "Together these used 37 vCPU-hours."]}}